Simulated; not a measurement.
{"series": "A molecule breaks one of a surface atom's bonds (the etchant: HF; the surface: amorphous SiO₂ with 1.4 free OH per nm²; the site: 1; the bond: to *O (a back bond); the atom's end groups: (OH); the atom's bonds to the solid: 3)", "what_changes": "the proton's relay", "about": "These values are gathered from the members' own records, and the series may have further members that aren't given here. A pair of members is compared in the methods that have both. The methods disagree on it if two put it in opposite orders, each by more than any stated margin, and it's otherwise too close to tell if one is within that margin. Signs are counted likewise. A percentage is null where the mean size is within the margin. Agreement between methods doesn't show that they're right.", "quantities": [{"quantity": "the barrier from the lowest earlier minimum on the surface to the saddle, in eV"}, {"quantity": "the largest rise on the whole way from the reactants to the products, any desorption included, in eV"}, {"quantity": "the saddle's energy from the gas, in eV", "methods_and_checks": [{"for": ["HF", "H₂O", "NH₃", "a group of the surface"], "about": "Plane-wave PAW DFT on slabs in VASP 6.6.1, with no zero-point terms. A learned potential proposed the structures, r²SCAN+rVV10 converged them, and any other method is a single point on those. Where 17 saddles from the same search were set against experiments, mostly for small molecules on silicon and metals, r²SCAN+rVV10's energy from the gas was off by 0.38 eV on average (70% of their mean size), and too low in 16. Against seven measured activation energies of eliminations from silanes, halodisilanes and germanes in the gas, r²SCAN+rVV10 with zero-point terms was off by 0.18 eV on average (8%), and missed our mark on the changes between like reactions (0.28 eV off, or about 100% of their mean size). On those molecules ωB97M-V (7%) and CCSD(T) (5%) met our marks. The highest step of one atom's removal didn't predict the measured activation energies of eight whole etches of Si and SiO₂, and missed our mark. Three of those, all by halogens or their atoms, had a stage for which no path to a stable product was found, and the other five were off by 0.8 eV on average (about 80%). These checks, and any counts of repeated searches, are from calculations in our DFT code, another code. The quickest 26 of 28 steps that were searched afresh in both codes had the same sort of outcome, though in one a search found only a part of the path. Their r²SCAN+rVV10 barriers and other energies differed by a mean 0.018 eV (under 2%), and by at most 0.05 eV but for two reaction energies (0.13 and 0.28 eV), whose searches probably found different products. The other 2 weren't compared. RPBE has no dispersion term, so can put a state that dispersion binds, as it does a large adsorbed molecule, far too high. The methods' agreement is therefore also counted without it. A value “on a cluster” is a hybrid's on the slab, corrected to the named method on a cluster that is cut from it, and so isn't independent of that hybrid's."}, {"for": ["none"], "about": "Plane-wave PAW DFT on slabs in VASP 6.6.1, with no zero-point terms. A learned potential proposed the structures, r²SCAN+rVV10 converged them, and any other method is a single point on those. Where 17 saddles from the same search were set against experiments, mostly for small molecules on silicon and metals, r²SCAN+rVV10's energy from the gas was off by 0.38 eV on average (70% of their mean size), and too low in 16. Against seven measured activation energies of eliminations from silanes, halodisilanes and germanes in the gas, r²SCAN+rVV10 with zero-point terms was off by 0.18 eV on average (8%), and missed our mark on the changes between like reactions (0.28 eV off, or about 100% of their mean size). On those molecules ωB97M-V (7%) and CCSD(T) (5%) met our marks. The highest step of one atom's removal didn't predict the measured activation energies of eight whole etches of Si and SiO₂, and missed our mark. Three of those, all by halogens or their atoms, had a stage for which no path to a stable product was found, and the other five were off by 0.8 eV on average (about 80%). These checks, and any counts of repeated searches, are from calculations in our DFT code, another code. The quickest 26 of 28 steps that were searched afresh in both codes had the same sort of outcome, though in one a search found only a part of the path. Their r²SCAN+rVV10 barriers and other energies differed by a mean 0.018 eV (under 2%), and by at most 0.05 eV but for two reaction energies (0.13 and 0.28 eV), whose searches probably found different products. The other 2 weren't compared. RPBE has no dispersion term, so can put a state that dispersion binds, as it does a large adsorbed molecule, far too high. The methods' agreement is therefore also counted without it."}], "members": [{"member": "HF", "note": "Its own record lists a doubt. Its adsorbed state has a molecule bonded to another atom than the reacting one, and a rise from there includes any release of that. ", "r²SCAN+rVV10": -0.42, "HSE06-D3(BJ)": -0.22, "rev-vdW-DF2": -0.32, "RPBE": 0.25, "ωB97M-V on a cluster": -0.18}, {"member": "H₂O", "note": "Its own record lists a doubt.", "r²SCAN+rVV10": -0.78, "HSE06-D3(BJ)": -0.51, "rev-vdW-DF2": -0.63, "RPBE": 0.45, "ωB97M-V on a cluster": -0.52}, {"member": "NH₃", "note": "Only a later part of the step has a saddle."}, {"member": "a group of the surface", "note": "Its own record lists a doubt.", "r²SCAN+rVV10": 0.9, "HSE06-D3(BJ)": 1.07, "rev-vdW-DF2": 1.04, "RPBE": 1.56, "ωB97M-V on a cluster": 1.09}, {"member": "none", "note": "Its own record lists a doubt.", "r²SCAN+rVV10": 0.25, "HSE06-D3(BJ)": 0.42, "rev-vdW-DF2": 0.33, "RPBE": 0.81}], "agreement": {"margin": 0.03, "all methods but RPBE and ωB97M-V on a cluster": {"on_each_member's_sign": {"agree": 4, "disagree": 0}, "on_each_pair's_order": {"agree": 6, "disagree": 0}}, "all methods": {"on_each_member's_sign": {"agree": 2, "disagree": 2}, "on_each_pair's_order": {"agree": 5, "disagree": 1}}, "HSE06-D3(BJ) against r²SCAN+rVV10": {"on_each_member's_sign": {"agree": 4, "disagree": 0}, "on_each_pair's_order": {"agree": 6, "disagree": 0}, "mean_difference": 0.203, "mean_absolute_difference_as_percent_of_the_mean_size": 34.5, "mean_absolute_difference_in_changes_between_members_as_percent_of_their_mean_size": 5.8}, "rev-vdW-DF2 against r²SCAN+rVV10": {"on_each_member's_sign": {"agree": 4, "disagree": 0}, "on_each_pair's_order": {"agree": 6, "disagree": 0}, "mean_difference": 0.118, "mean_absolute_difference_as_percent_of_the_mean_size": 20.0, "mean_absolute_difference_in_changes_between_members_as_percent_of_their_mean_size": 4.4}, "RPBE against r²SCAN+rVV10": {"on_each_member's_sign": {"agree": 2, "disagree": 2}, "on_each_pair's_order": {"agree": 5, "disagree": 1}, "mean_difference": 0.78, "mean_absolute_difference_as_percent_of_the_mean_size": 132.8, "mean_absolute_difference_in_changes_between_members_as_percent_of_their_mean_size": 35.4}, "ωB97M-V on a cluster against r²SCAN+rVV10": {"on_each_member's_sign": {"agree": 3, "disagree": 0}, "on_each_pair's_order": {"agree": 3, "disagree": 0}, "mean_difference": 0.23, "mean_absolute_difference_as_percent_of_the_mean_size": 32.9, "mean_absolute_difference_in_changes_between_members_as_percent_of_their_mean_size": 4.2}}}, {"quantity": "the adsorption energy, in eV"}, {"quantity": "the reaction energy, in eV", "methods_and_checks": [{"for": ["HF", "H₂O", "NH₃", "a group of the surface"], "about": "Plane-wave PAW DFT on slabs in VASP 6.6.1, with no zero-point terms. A learned potential proposed the structures, r²SCAN+rVV10 converged them, and any other method is a single point on those. Where 17 saddles from the same search were set against experiments, mostly for small molecules on silicon and metals, r²SCAN+rVV10's energy from the gas was off by 0.38 eV on average (70% of their mean size), and too low in 16. Against seven measured activation energies of eliminations from silanes, halodisilanes and germanes in the gas, r²SCAN+rVV10 with zero-point terms was off by 0.18 eV on average (8%), and missed our mark on the changes between like reactions (0.28 eV off, or about 100% of their mean size). On those molecules ωB97M-V (7%) and CCSD(T) (5%) met our marks. The highest step of one atom's removal didn't predict the measured activation energies of eight whole etches of Si and SiO₂, and missed our mark. Three of those, all by halogens or their atoms, had a stage for which no path to a stable product was found, and the other five were off by 0.8 eV on average (about 80%). These checks, and any counts of repeated searches, are from calculations in our DFT code, another code. The quickest 26 of 28 steps that were searched afresh in both codes had the same sort of outcome, though in one a search found only a part of the path. Their r²SCAN+rVV10 barriers and other energies differed by a mean 0.018 eV (under 2%), and by at most 0.05 eV but for two reaction energies (0.13 and 0.28 eV), whose searches probably found different products. The other 2 weren't compared. RPBE has no dispersion term, so can put a state that dispersion binds, as it does a large adsorbed molecule, far too high. The methods' agreement is therefore also counted without it. A value “on a cluster” is a hybrid's on the slab, corrected to the named method on a cluster that is cut from it, and so isn't independent of that hybrid's. A relay comes back unchanged, so it can't change this energy. Any differences here only show which forms of the surface and the product each case's search found."}, {"for": ["none"], "about": "Plane-wave PAW DFT on slabs in VASP 6.6.1, with no zero-point terms. A learned potential proposed the structures, r²SCAN+rVV10 converged them, and any other method is a single point on those. Where 17 saddles from the same search were set against experiments, mostly for small molecules on silicon and metals, r²SCAN+rVV10's energy from the gas was off by 0.38 eV on average (70% of their mean size), and too low in 16. Against seven measured activation energies of eliminations from silanes, halodisilanes and germanes in the gas, r²SCAN+rVV10 with zero-point terms was off by 0.18 eV on average (8%), and missed our mark on the changes between like reactions (0.28 eV off, or about 100% of their mean size). On those molecules ωB97M-V (7%) and CCSD(T) (5%) met our marks. The highest step of one atom's removal didn't predict the measured activation energies of eight whole etches of Si and SiO₂, and missed our mark. Three of those, all by halogens or their atoms, had a stage for which no path to a stable product was found, and the other five were off by 0.8 eV on average (about 80%). These checks, and any counts of repeated searches, are from calculations in our DFT code, another code. The quickest 26 of 28 steps that were searched afresh in both codes had the same sort of outcome, though in one a search found only a part of the path. Their r²SCAN+rVV10 barriers and other energies differed by a mean 0.018 eV (under 2%), and by at most 0.05 eV but for two reaction energies (0.13 and 0.28 eV), whose searches probably found different products. The other 2 weren't compared. RPBE has no dispersion term, so can put a state that dispersion binds, as it does a large adsorbed molecule, far too high. The methods' agreement is therefore also counted without it. A relay comes back unchanged, so it can't change this energy. Any differences here only show which forms of the surface and the product each case's search found."}], "members": [{"member": "HF", "note": "Its own record lists a doubt. Its adsorbed state has a molecule bonded to another atom than the reacting one, and a rise from there includes any release of that. ", "r²SCAN+rVV10": -2.1, "HSE06-D3(BJ)": -2.01, "rev-vdW-DF2": -1.74, "RPBE": -1.4, "ωB97M-V on a cluster": -2.01}, {"member": "H₂O", "note": "Its own record lists a doubt.", "r²SCAN+rVV10": -2.09, "HSE06-D3(BJ)": -2.0, "rev-vdW-DF2": -1.74, "RPBE": -1.26, "ωB97M-V on a cluster": -2.01}, {"member": "NH₃", "note": "Its own record lists a doubt.", "r²SCAN+rVV10": -2.09, "HSE06-D3(BJ)": -2.0, "rev-vdW-DF2": -1.74, "RPBE": -1.25, "ωB97M-V on a cluster": -2.01}, {"member": "a group of the surface", "note": "Its own record lists a doubt. It's to the lowest product found, which is at another bond or site than the path. The path's own is -1.48 eV in r²SCAN+rVV10.", "r²SCAN+rVV10": -2.13, "HSE06-D3(BJ)": -2.04, "rev-vdW-DF2": -1.77, "RPBE": -1.4}, {"member": "none", "note": "Its own record lists a doubt. It's to the lowest product found. The path's own is -2.02 eV in r²SCAN+rVV10.", "r²SCAN+rVV10": -2.13, "HSE06-D3(BJ)": -2.04, "rev-vdW-DF2": -1.77, "RPBE": -1.4}], "agreement": {"margin": 0.03, "all methods but RPBE and ωB97M-V on a cluster": {"on_each_member's_sign": {"agree": 5, "disagree": 0}, "on_each_pair's_order": {"agree": 0, "disagree": 0, "too_close_to_tell": 10}}, "all methods": {"on_each_member's_sign": {"agree": 5, "disagree": 0}, "on_each_pair's_order": {"agree": 0, "disagree": 0, "too_close_to_tell": 10}}, "HSE06-D3(BJ) against r²SCAN+rVV10": {"on_each_member's_sign": {"agree": 5, "disagree": 0}, "on_each_pair's_order": {"agree": 4, "disagree": 0, "too_close_to_tell": 6}, "mean_difference": 0.09, "mean_absolute_difference_as_percent_of_the_mean_size": 4.3, "mean_absolute_difference_in_changes_between_members_as_percent_of_their_mean_size": null}, "rev-vdW-DF2 against r²SCAN+rVV10": {"on_each_member's_sign": {"agree": 5, "disagree": 0}, "on_each_pair's_order": {"agree": 0, "disagree": 0, "too_close_to_tell": 10}, "mean_difference": 0.356, "mean_absolute_difference_as_percent_of_the_mean_size": 16.9, "mean_absolute_difference_in_changes_between_members_as_percent_of_their_mean_size": null}, "RPBE against r²SCAN+rVV10": {"on_each_member's_sign": {"agree": 5, "disagree": 0}, "on_each_pair's_order": {"agree": 4, "disagree": 0, "too_close_to_tell": 6}, "mean_difference": 0.766, "mean_absolute_difference_as_percent_of_the_mean_size": 36.3, "mean_absolute_difference_in_changes_between_members_as_percent_of_their_mean_size": null}, "ωB97M-V on a cluster against r²SCAN+rVV10": {"on_each_member's_sign": {"agree": 3, "disagree": 0}, "on_each_pair's_order": {"agree": 0, "disagree": 0, "too_close_to_tell": 3}, "mean_difference": 0.0833, "mean_absolute_difference_as_percent_of_the_mean_size": 4.0, "mean_absolute_difference_in_changes_between_members_as_percent_of_their_mean_size": null}}}]}